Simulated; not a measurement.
{"formula": "Li2BaSrH6", "space_group": "Fm-3m", "property": "Bader charges", "method": {"name": "r²SCAN, with Bader's analysis of the density", "program": "our DFT code", "known_error": "In our tests on over 100 crystals, our DFT code's and VASP's mean charges of an element differed by 0.01 e in the median, and by about 0.3 e at most, in perchlorates, where our DFT code's match a calculation with all the electrons."}, "notes": ["A Bader charge is not an oxidation state: in a salt it's usually smaller, and in an alloy it also counts how the atoms share the space.", "Our own script averages the atoms' charges, and gives any maximum of the density on a bond between two like atoms of a non-metal or metalloid to those atoms.", "The remaining notes are on the crystal's structure and ground state.", "The gap in r²SCAN is typically 20 to 30% too narrow, by our tests."], "values": {"mean_charges_e": {"Li": 0.86, "Ba": 1.36, "Sr": 1.51, "H": -0.77}, "mean_basin_volumes_Å3": {"Li": 3.3, "Ba": 24.6, "Sr": 19.1, "H": 11.5}}, "structure": {"cell": {"a": 7.808}, "sites": [["Li", "8c", 0.25, 0.25, 0.25], ["Ba", "4a", 0, 0, 0], ["Sr", "4b", 0.5, 0.5, 0.5], ["H", "24d", 0, 0.25, 0.25]], "relaxed_in": "r²SCAN", "starting_structure": "a calculated one, made by putting other elements into a structure from the Materials Project or the Crystallography Open Database and relaxing it with the learned potential PET-OMat"}, "ground_state": {"method": "r²SCAN", "program": "our DFT code", "energy_above_hull_meV_per_atom": 8, "magnetic_order": "none"}, "run_times": {"this_property": ["Our DFT code, r²SCAN single point with Bader charges (10 atoms, 7×7×7 k-mesh): 7 s on 4 vCPUs (Intel Xeon)."]}}